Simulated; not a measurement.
{"formula": "InZrSe2", "space_group": "C2/m", "property": "orbital make-up of the electronic states", "method": {"name": "r²SCAN+rVV10, with Löwdin's projections of the states", "program": "our DFT code", "known_error": "In our tests on 61 crystals, our DFT code and VASP agreed within 0.05 eV on a centre and 1 point on a share nine times in ten, but another choice of orbitals often changes a share by 10 to 60% of itself, and typically moves a centre by 0.1 eV, or by 0.3 for an early metal's d and 0.7 for a metal's p."}, "notes": ["Our DFT code projects the states on free atoms' orbitals, made orthogonal by Löwdin's method, and our own script averages over energy, so counts and shares are approximate.", "A shell's centre is the mean energy of the middle 80% of its filled states, over all its element's atoms, and its marks are the means around their 10% and 90% points. Its count includes its share of the bonds, so a formally empty shell has one too.", "Energies are from the Fermi level, and states are counted down to −17 eV. A shell may have gaps between its marks, so its centre is a mean and needn't be a level. Weight in a distant band can pull a mark far out, and the centre too.", "Densities of states are of both spins, and are converged to about 5%, except beside narrow peaks and in dips. Those at the Fermi level are averaged over about 0.1 eV, so beside a steep edge they take in its tail.", "The rest of the states lies in shells that aren't named, such as most elements' outer s, or in no orbital, as between the atoms. Most metals' empty p shells aren't projected on, so their neighbours' counts and shares take in part of that weight.", "These states are calculated without spin–orbit coupling, which would split In 5p and Se 4p."], "values": {"filled_shells": {"In 5s": {"electrons_per_atom": 1.6, "centre_eV": -4.34, "lower_mark_eV": -6.8, "upper_mark_eV": -2.2}, "In 5p": {"electrons_per_atom": 1.3, "centre_eV": null, "lower_mark_eV": null, "upper_mark_eV": -0.2}, "Zr 4d": {"electrons_per_atom": 2.8, "centre_eV": null, "lower_mark_eV": null, "upper_mark_eV": -0.7}, "Se 4p": {"electrons_per_atom": 4.5, "centre_eV": -3.72, "lower_mark_eV": -5.5, "upper_mark_eV": -2.1}}, "states_at_the_fermi_level_per_eV_per_atom": 0.48, "mean_states_per_eV_per_atom_in_ranges_from_the_fermi_level": {"−1.5 to 0 eV": 0.19, "−0.3 to 0 eV": 0.42, "0 to 0.3 eV": 0.53, "0 to 1.5 eV": 0.58}, "shares_at_the_fermi_level_percent": {"Zr 4d": 45, "In 5p": 34, "Se 4p": 11, "In 5s": 5, "the rest": 5}, "states_at_the_fermi_level_per_eV_per_atom_of_its_element": {"In 5s": 0.089, "In 5p": 0.66, "Zr 4d": 0.88, "Se 4p": 0.11}}, "structure": {"cell": {"a": 6.426, "b": 3.666, "c": 8.87, "beta": 94.7}, "sites": [["In", "2a", 0, 0, 0], ["Zr", "2d", 0, 0.5, 0.5], ["Se", "4i", 0.1893, 0, 0.6859]], "relaxed_in": "r²SCAN+rVV10", "starting_structure": "a calculated one from the Alexandria database"}, "ground_state": {"method": "r²SCAN+rVV10", "program": "our DFT code", "energy_above_hull_meV_per_atom": 74, "magnetic_order": "none"}, "notes_on_the_results": {"notes": ["Part of In 5p lies far down, among the s bands, which pull its lower mark down to −10.3 eV, and can pull its centre too, which comes out at −3.40 eV, so neither is given as a value.", "Part of Zr 4d lies far down, among the s bands, which pull its lower mark down to −9.6 eV, and can pull its centre too, which comes out at −3.66 eV, so neither is given as a value.", "Within 1.5 eV of the Fermi level the density of states, per eV and atom and averaged over about 0.1 eV, is highest (0.68) at +0.90 eV. Within 1.5 eV of the Fermi level it is lowest (0.039) at −1.00 eV."]}, "run_times": {"this_property": ["Our DFT code, r²SCAN+rVV10 single point with density of states (4 atoms, 484 k-points, 3,528-point k-mesh for the density of states): 42 s on 16 vCPUs (Intel Xeon)."]}}